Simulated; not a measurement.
{"molecule": "SiCl3(O2CH)", "what": "The cross section and rate for the ionisation of trichloro(formato)silane by electrons, with its polarisability, in the gas", "formula": "CHCl3O2Si", "ligands": {"O2CH": "formato"}, "about": "Each species is calculated as one molecule in vacuum, in its lowest form found. Molecules are chosen to fill series, and some have never been made.", "series": ["The ions of MCl3(O2CH), in the gas", "The ions of Si(O2CH)X3, in the gas", "The ions of SiCl3X, in the gas"], "method": {"structure": "The lowest form found of the neutral, a singlet, from starts that the learned potential OrbMol-v2 proposed. It was relaxed in ωB97X-D3(BJ), in PySCF.", "cross_section": "The binary-encounter-Bethe (BEB) model of Kim and Rudd (Phys. Rev. A 50, 3954), a formula with no fitted constant, on the binding and kinetic energies of Hartree–Fock orbitals from PySCF 2.15.1. Those are in def2-TZVP. The level with the largest share (48%) of the orbital that ωB97X-D3(BJ)'s ion lacks is moved to ωB97M-V's vertical ionisation energy, as is any that lies above that, and the others keep Hartree–Fock's energies, which are often too deep. The rates depend strongly on those levels, so they're rougher than the peak. It's the total over all the ions that a collision gives, but leaves out excitation followed by autoionisation. Orbitals of like energies are listed together. Atoms beyond Ne have that basis uncontracted, and SBKJC core potentials, after Huo and Kim (Chem. Phys. Lett. 319, 576). Ionisation from those cores is left out.", "on_G₀W₀'s_levels": "The same sum, on ωB97X-D3(BJ)'s orbitals in that basis, with their binding energies from PySCF's G₀W₀ (density-fitted, by analytic continuation), and with no level moved. Each estimates a band of the photoelectron spectrum, without spin–orbit coupling, though beyond about 20 eV a real band often breaks up into satellites. Levels that DFT puts deeper than 40 eV only keep DFT's energies, and are marked so. A level's make-up is Löwdin's, in the free atoms' orbitals.", "dipole_and_polarisability": "ωB97M-V without its VV10 term, in PySCF, with all electrons in x2c-TZVPPall and diffuse functions. The polarisability is the electronic part alone, from the dipole in small static fields."}, "checks_against_measurements": ["On 13 measured peak cross sections of main-group molecules (etchants, CO2 and halides of Si, Ga, Ge and Sn), BEB on Hartree–Fock's levels is off by a mean of 1.54 Å² (20.6%), and it misses the limits that were set beforehand (20% in values, 50% in their differences, and 85% of those with the right sign). Its mean signed error is -9.8%, and its largest is 3.71 Å². Its differences between related molecules are 38% off, and 10 of the 11 that are clearly not zero have the right sign. On those 13, BEB on G₀W₀'s levels is off by 22.7%, and misses the limits too. On 7 more (alcohols, oxides of nitrogen and C2H2), which are too few to judge, the two are off by 12.5% and 20.6%, or 16.1% and 19.5% with a rough value for SiMe4.", "The rates, and the cross sections away from the peak, aren't checked.", "On 240 measured photoelectron bands up to 20 eV, of 50 small closed-shell molecules with no metal (matched in order), G₀W₀ is off by a mean of 0.24 eV (1.6%) and at most 1.0 eV, which passes the limit of 3% that was set beforehand. On 58 measured first bands of closed shells, many with heavy atoms, G₀W₀ is off by a mean of 0.15 eV (1.3%) and at most 0.5 eV, which passes the limit of 3% that was set beforehand. Radicals' aren't checked.", "On 16 measured polarisabilities (of hydrides, halides, three metallocenes and OsO4), ωB97M-V is off by a mean of 0.31 Å³ (3.6%), which passes the limit of 6% that was set beforehand, as do its trends. It had no case like this one, so this counts as unchecked."], "vertical_ionisation_energy_eV": {"ωB97M-V": 11.42, "PBE0-D3(BJ)": 11.06, "r²SCAN-D4": 10.67, "B2GP-PLYP-D3(BJ)": 11.54, "CCSD(T)": 11.59}, "Hartree–Fock_orbitals_[binding_eV,kinetic_eV,electrons]": [[12.8, 25.2, 2], [13.1, 26.5, 2], [13.1, 37.4, 2, "moved to the ionisation energy"], [13.3, 41.9, 2], [13.9, 24.2, 4], [14.1, 55.0, 2], [14.4, 33.7, 2], [15.6, 33.5, 2], [15.9, 26.4, 2], [16.5, 41.4, 2], [18.3, 45.6, 2], [18.4, 35.9, 2], [19.9, 56.7, 2], [20.7, 42.3, 2], [24.8, 48.6, 2], [30.4, 14.9, 4], [31.6, 13.4, 2], [37.9, 76.6, 2], [40.5, 68.5, 2], [310.6, 436.1, 2], [560.8, 794.4, 4]], "BEB_cross_section_Å²": {"12 eV": 0.05, "15 eV": 0.958, "20 eV": 4.05, "30 eV": 9.03, "50 eV": 13.6, "70 eV": 14.8, "100 eV": 14.7, "200 eV": 12.0, "500 eV": 7.12, "1000 eV": 4.34}, "its_peak": {"eV": 81, "Å²": 14.9}, "BEB_rate_coefficient_for_Maxwellian_electrons_m³_per_s": {"kT = 2 eV": {"value": 1.4e-16, "with_the_methods'_highest_and_lowest_ionisation_energies": [1.3e-16, 1.6e-16]}, "kT = 3 eV": {"value": 1.6e-15, "with_the_methods'_highest_and_lowest_ionisation_energies": [1.6e-15, 1.8e-15]}, "kT = 5 eV": {"value": 1.4e-14, "with_the_methods'_highest_and_lowest_ionisation_energies": [1.4e-14, 1.5e-14]}, "kT = 10 eV": {"value": 8.7e-14, "with_the_methods'_highest_and_lowest_ionisation_energies": [8.7e-14, 8.9e-14]}}, "on_G₀W₀'s_levels": {"G₀W₀_levels_[binding_eV,kinetic_eV,electrons,make-up]": [[11.8, 61.6, 2, "80% O 2p"], [12.2, 25.6, 2, "99% Cl 3p"], [12.4, 31.0, 2, "85% Cl 3p"], [12.5, 27.4, 2, "94% Cl 3p"], [13.1, 52.8, 2, "68% O 2p, 26% Cl 3p"], [13.2, 26.4, 4, "90% Cl 3p"], [13.4, 31.1, 2, "75% Cl 3p"], [14.4, 42.8, 2, "42% Cl 3p, 39% O 2p"], [15.2, 28.0, 4, "62% Cl 3p"], [16.6, 43.4, 2, "57% O 2p, 25% C 2p"], [16.9, 54.8, 2, "52% O 2p, 20% Cl 3p"], [17.8, 41.1, 2, "32% O 2p, 32% Cl 3p"], [18.9, 38.7, 2, "32% C 2p, 30% O 2p"], [22.3, 48.3, 2, "41% O 2p"], [25.9, 15.1, 4, "84% Cl 3s"], [26.8, 13.7, 2, "73% Cl 3s"], [32.3, 77.6, 2, "65% O 2s, 24% C 2p"], [34.6, 68.7, 2, "57% O 2s, 22% C 2s"], [284.0, 435.5, 2, "99% C 1s", "DFT's"], [524.2, 793.8, 4, "100% O 1s", "DFT's"]], "BEB_cross_section_Å²": {"12 eV": 0.013, "15 eV": 1.39, "20 eV": 5.07, "30 eV": 10.6, "50 eV": 15.5, "70 eV": 16.7, "100 eV": 16.5, "200 eV": 13.2, "500 eV": 7.82, "1000 eV": 4.75}, "its_peak": {"eV": 78, "Å²": 16.8}, "BEB_rate_coefficient_for_Maxwellian_electrons_m³_per_s": {"kT = 2 eV": 1.8e-16, "kT = 3 eV": 2.1e-15, "kT = 5 eV": 1.7e-14, "kT = 10 eV": 1e-13}, "agreement": "Its first level, at 11.77 eV, is 3% above ωB97M-V's vertical ionisation energy. Its peak is 12% above that on Hartree–Fock's levels, and its rate at kT = 3 eV is 29% above theirs."}, "in_ωB97M-V": {"dipole_moment_D": 1.63, "mean_polarisability_Å³": 11.9}, "atoms_in_ωB97X-D3(BJ)_Å": "Si 0.000 0.000 0.000; Cl 0.049 -0.773 -1.860; Cl 1.010 1.740 0.040; Cl 0.787 -1.315 1.304; O -1.610 0.246 0.308; C -2.072 0.758 1.473; O -1.379 1.082 2.388; H -3.167 0.830 1.449", "run_times": ["ωB97X-D3(BJ) relaxations of a neutral species, with its vibrations, and its single points in four functionals and with spin–orbit coupling, and its ions at that structure, its Hartree–Fock orbitals and its dipole in small fields, in PySCF (8 atoms): 752 s on 8 vCPUs (Intel Xeon).", "ωB97X-D3(BJ) single points of a neutral and its cation, with the neutral's Hartree–Fock orbitals and G0W0 levels, in PySCF (8 atoms): 119 s on 4 vCPUs (Intel Xeon)."]}